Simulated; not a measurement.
{"formula": "YPt4Zn", "space_group": "F-43m", "property": "orbital make-up of the electronic states", "method": {"name": "r²SCAN, with Löwdin's projections of the states", "program": "our DFT code", "known_error": "In our tests on 61 crystals, our DFT code and VASP agreed within 0.05 eV on a centre and 1 point on a share nine times in ten, but another choice of orbitals often changes a share by 10 to 60% of itself, and typically moves a centre by 0.1 eV, or by 0.3 for an early metal's d and 0.7 for a metal's p."}, "notes": ["Our DFT code projects the states on free atoms' orbitals, made orthogonal by Löwdin's method, and our own script averages over energy, so counts and shares are approximate.", "A shell's centre is the mean energy of the middle 80% of its filled states, over all its element's atoms, and its marks are the means around their 10% and 90% points. Its count includes its share of the bonds, so a formally empty shell has one too.", "In our tests against measurement (in arXiv:1505.05245 and arXiv:2007.11150), r²SCAN put the d states of Zn and Cd 1.6 to 3.2 eV too high.", "Energies are from the Fermi level, and states are counted down to −12 eV, or −17 for Y 4d and Zn 3d. A shell may have gaps between its marks, so its centre is a mean and needn't be a level. Weight in a distant band can pull a mark far out, and the centre too.", "Densities of states are of both spins, and are converged to about 5%, except beside narrow peaks and in dips. Those at the Fermi level are averaged over about 0.1 eV, so beside a steep edge they take in its tail.", "The rest of the states lies in shells that aren't named, such as most elements' outer s, or in no orbital, as between the atoms. Most metals' empty p shells aren't projected on, so their neighbours' counts and shares take in part of that weight.", "The d shell of Y is wide enough to take in part of the neighbours' states, so its weight in the filled states and at the Fermi level can be too high.", "These states are calculated without spin–orbit coupling, which would split Pt 5d."], "structure": {"cell": {"a": 7.502}, "sites": [["Y", "4a", 0, 0, 0], ["Pt", "16e", 0.6243, 0.6243, 0.6243], ["Zn", "4c", 0.25, 0.25, 0.25]], "relaxed_in": "r²SCAN", "starting_structure": "a calculated one from the Alexandria database"}, "values": {"filled_shells": {"Y 4d": {"electrons_per_atom": 2.2, "centre_eV": -3.18, "lower_mark_eV": -6.2, "upper_mark_eV": -0.7}, "Pt 5d": {"electrons_per_atom": 9.0, "centre_eV": -3.47, "lower_mark_eV": -5.9, "upper_mark_eV": -1.2}, "Zn 3d": {"electrons_per_atom": 10.0, "centre_eV": -7.42, "lower_mark_eV": -7.5, "upper_mark_eV": -7.2}}, "states_at_the_fermi_level_per_eV_per_atom": 0.33, "mean_states_per_eV_per_atom_in_ranges_from_the_fermi_level": {"−1.5 to 0 eV": 0.69, "−0.3 to 0 eV": 0.38, "0 to 0.3 eV": 0.33, "0 to 1.5 eV": 0.39}, "shares_at_the_fermi_level_percent": {"Pt 5d": 62, "Y 4d": 8, "the rest": 30}, "states_at_the_fermi_level_per_eV_per_atom_of_its_element": {"Y 4d": 0.15, "Pt 5d": 0.31, "Zn 3d": 0.002}}, "ground_state": {"method": "r²SCAN", "program": "our DFT code", "energy_above_hull_meV_per_atom": 101, "magnetic_order": "none"}, "notes_on_the_results": {"notes": ["Within 1.5 eV of the Fermi level the density of states, per eV and atom and averaged over about 0.1 eV, is highest (1.09) at −1.30 eV. Within 1.5 eV of the Fermi level it is lowest (0.28) at +1.35 eV."]}, "run_times": {"this_property": ["Our DFT code, r²SCAN single point with density of states (6 atoms, 8×8×8 k-mesh, 15×15×15 k-mesh for the density of states): 31 s on 4 vCPUs (Intel Xeon)."]}}